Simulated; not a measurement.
{"formula": "RbAgZrSeS2", "space_group": "P2_1/m", "property": "electric field gradients and quadrupole couplings", "method": {"name": "r²SCAN+rVV10", "program": "dft", "known_error": "In our tests on 74 crystals, 83 quadrupole couplings of various elements lay typically 10% from the measured ones, and within 25% four times in five, though small ones can be far off."}, "notes": ["The gradients are for atoms at rest. Vzz is the tensor's principal value of largest size. A coupling is the size of eQVzz/h, for the isotope's tabulated quadrupole moment Q (Stone, IAEA, INDC(NDS)-0833, 2021). A site's number counts its element's sites in the structure's order.", "The remaining notes are on the crystal's structure and ground state.", "r²SCAN+rVV10 puts Cu's and Ag's filled d levels too high, so such a compound's gap is typically 0.6 to 1.1 eV too narrow, and can close."], "caution": "Some of these results are doubtful; see the notes after them.", "structure": {"cell": {"a": 8.431, "b": 3.875, "c": 9.784, "beta": 110.69}, "sites": [["Rb", "2e", 0.235, 0.25, 0.2583], ["Ag", "2e", 0.0718, 0.25, 0.6066], ["Zr", "2e", 0.6836, 0.25, 0.1522], ["Se", "2e", 0.7297, 0.25, 0.4353], ["S", "2e", 0.1223, 0.25, 0.8734], ["S", "2e", 0.5347, 0.25, 0.8693]], "relaxed_in": "r²SCAN+rVV10", "starting_structure": "a calculated one from the Open Quantum Materials Database"}, "values": {"sites": {"Rb": {"Vzz_1e21_V_per_m2": 2.86, "asymmetry": 0.86, "Vzz_axis": "along b", "isotope": "87Rb", "quadrupole_coupling_size_MHz": 9.24, "highest_NQR_line_MHz": 5.16}, "Ag": {"Vzz_1e21_V_per_m2": -0.99, "asymmetry": 0.48}, "Zr": {"Vzz_1e21_V_per_m2": -4.09, "asymmetry": 0.95, "isotope": "91Zr", "quadrupole_coupling_size_MHz": 17.4, "highest_NQR_line_MHz": 4.64}, "Se": {"Vzz_1e21_V_per_m2": 16.2, "asymmetry": 0.2}, "S1": {"Vzz_1e21_V_per_m2": 4.75, "asymmetry": 0.55, "isotope": "33S", "quadrupole_coupling_size_MHz": 7.98, "highest_NQR_line_MHz": 4.19}, "S2": {"Vzz_1e21_V_per_m2": -1.82, "asymmetry": 0.88, "isotope": "33S", "quadrupole_coupling_size_MHz": 3.05, "highest_NQR_line_MHz": 1.71}}}, "ground_state": {"method": "r²SCAN+rVV10", "program": "dft", "energy_above_hull_meV_per_atom": 0, "magnetic_order": "none"}, "notes_on_the_results": {"notes": ["Where the asymmetry is near 1, Vzz's sign and axis say little."]}, "run_times": {"this_property": ["r²SCAN+rVV10 single point with electric field gradients (12 atoms, 140 k-points): 9 s on 16 vCPUs (Intel Xeon)."]}}